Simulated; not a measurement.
{"material": "Hf0.5Zr0.5O2 with Al on 18.8% of the cation sites and compensating vacancies on 4.69% of the O sites, stress-free", "series": ["Hf0.5Zr0.5O2 with 2n Al on cation sites and n anion vacancies, in a cell of 32 formula units, stress-free: the number n changes", "Fluorite oxides with 6 Al on cation sites and 3 anion vacancies, in a cell of 32 formula units, stress-free: the host changes", "Hf0.5Zr0.5O2 with 6 X on cation sites and 3 anion vacancies, in a cell of 32 formula units, stress-free: the element X changes"], "method": "Plane-wave PAW DFT in our DFT code, with static nuclei, in a neutral periodic cell of 32 formula units, Hf13Zr13Al6O61. Structures were searched with the learned potential PET-MAD, which also proposed the steps, and relaxed on r²SCAN+rVV10's forces at the k-point (¼, ¼, ¼). Values in r²SCAN, PBEsol and LDA are each relaxed again in that functional, on its own lattice, and HSE06's are single points on the r²SCAN+rVV10 structures. Energies, gaps and charges are taken on four k-points that include Γ, after a search for lower electronic states, which also tries spin in the main method, and in the others if the gap is narrow. A gap is between the last filled and the first empty level there, a defect's included. The smooth cutoff is centred at 570 eV, or 510 eV in HSE06. The cell's edges are free and its angles held, but for the monoclinic phase's own. The polar phase's long axis is a, its polar and spacer layers alternate along b, and its polar axis is c. Space groups are those of the pure oxides. Each phase was tested for a plateau by relaxing its atoms further, towards 0.001 eV/Å, and then its cell if they moved, and any fall of over 0.5 meV per formula unit was kept. The cations are in one fixed quasi-random arrangement. Coordinations are Hoppe's effective ones, with their weighted bond lengths. PET-MAD tried each compensating vacancy or guest anion on each site in turn, separately in each stress-free phase. With several such vacancies that reaches only a few of their arrangements, so a phase's lowest one may lie several to tens of meV per formula unit under the one that is given. The search for the tetragonal phase leans against forms in which Hf and Zr lose their eighth bond, and of two searches for a sevenfold phase, one that keeps it whole is preferred to one that half collapses. Two cells' levels are lined up by the mean electrostatic potential at their O atoms. There is no vibrational, surface or interface energy.", "known_errors": ["The checks against measurements give mean differences, for r²SCAN+rVV10 unless another method is named. Our marks were set beforehand. A value's is in brackets, and changes between compositions or stresses have to be within 50% of their size, with 80% going the right way.", "The polar phase's lattice constants, against measured ones of HfO2 with Ce, Y or Zr and of ZrO2: 0.6% off on 16 values (mark 1%). This met our marks.", "The HSE06 gap, against a film of Hf0.5Zr0.5O2: 6% too high on 1 value (mark 10%). This met our marks.", "The tetragonal phase's energy over the monoclinic's at 0 K, against the heats of that change in hot HfO2 and ZrO2: 28% too high on 2 values (mark 30%); the change is 98% off. This missed our marks.", "Whether the dopants with which one lab found a high remanent polarisation (Y, La, Sr, Ba, Nd, Sm and Er) favour polar over monoclinic HfO2, at 6.25%, more than those with a low one (Al, Ga, In, Mg, Co and Ni): 42 of 42 pairs go the right way. This met our marks. The order within either group wasn't tested.", "Which way HfO2's phases move with more Y, Sr, Ba, Mg or Ce, against experiment: 5 of 6 go the right way. This met our marks. The wrong one is Mg's.", "Other dopants weren't checked, nor the effects of vacancies or strain.", "VASP's r²SCAN+rVV10 differs by 6% on 23 energies (of 36 meV per formula unit on average).", "In undoped crystals, on 33 energies (of 47 meV per formula unit on average), the differences from the RPA are 6% for r²SCAN+rVV10, 33% for r²SCAN, 13% for PBEsol, 35% for LDA and 50% for HSE06.", "A doped cell's stress-free phases are searched twice, the second time harder. So a lower form may remain.", "Another quasi-random arrangement of the dopants changed 84 energies between phases by 24% on average, and 28 meV per formula unit at most."], "doubts": ["Some of these results are doubtful; see the notes after them."], "energy_over_the_polar_phase_meV_per_formula_unit": {"monoclinic (P2₁/c)": {"r²SCAN+rVV10": -64.8, "PBEsol": -72.3, "LDA": -67.0, "HSE06": -82.9, "methods_agree_on_the_sign": "yes among these, but there is no value in r²SCAN"}, "antipolar orthorhombic (Pbca)": {"r²SCAN+rVV10": -1.6, "r²SCAN": 3.0, "PBEsol": -2.9, "LDA": -7.5, "HSE06": 7.5, "methods_agree_on_the_sign": "no"}, "tetragonal (P4₂/nmc)": {"r²SCAN+rVV10": -72.4, "r²SCAN": -69.6, "PBEsol": -65.9, "LDA": -73.7, "HSE06": -69.9, "methods_agree_on_the_sign": "yes"}}, "lowest_of_these": {"r²SCAN+rVV10": "tetragonal", "PBEsol": "monoclinic", "LDA": "tetragonal", "HSE06": "monoclinic"}, "r²SCAN+rVV10_over_the_polar_phase_in_two_other_quasi_random_arrangements_searched_once_meV_per_formula_unit": [{"antipolar": -24.6, "tetragonal": -80.2}, "no polar phase was found"], "changes": {"from": "Hf0.5Zr0.5O2, stress-free", "the monoclinic (P2₁/c) phase's energy over the polar phase's, in meV per formula unit": {"r²SCAN+rVV10": -25.9, "PBEsol": -15.9, "LDA": -22.8, "HSE06": -17.3, "methods_agree_on_the_sign": "yes among these, but there is no value in r²SCAN"}, "the antipolar orthorhombic (Pbca) phase's energy over the polar phase's, in meV per formula unit": {"r²SCAN+rVV10": 15.2, "r²SCAN": 16.0, "PBEsol": 11.1, "LDA": 8.4, "HSE06": 18.0, "methods_agree_on_the_sign": "yes"}, "the tetragonal (P4₂/nmc) phase's energy over the polar phase's, in meV per formula unit": {"r²SCAN+rVV10": -126.3, "r²SCAN": -126.0, "PBEsol": -116.4, "LDA": -112.9, "HSE06": -124.1, "methods_agree_on_the_sign": "yes"}, "the polar phase's gap, in eV": {"r²SCAN+rVV10": -0.26, "r²SCAN": -0.25, "PBEsol": -0.2, "LDA": -0.22, "HSE06": -0.25, "methods_agree_on_the_sign": "yes"}, "the polar phase's last filled and first empty levels, in eV": {"HSE06": [0.03, -0.22]}}, "phases": {"polar orthorhombic (Pca2₁)": {"search": "PET-MAD relaxed 507 starts, of which 84 kept this phase, and r²SCAN+rVV10 refined 12.", "r²SCAN+rVV10": {"a_b_c_A": [5.183, 4.972, 5.062], "volume_per_cation_site_A3": 32.62, "by_element": {"Al": {"coordination": 4.5, "bond_A": 1.848, "bader_charge_e": 2.58}, "Hf": {"coordination": 6.3, "bond_A": 2.11, "bader_charge_e": 2.71}, "Zr": {"coordination": 6.6, "bond_A": 2.137, "bader_charge_e": 2.69}, "O": {"coordination": 3.0, "bond_A": 2.059, "bader_charge_e": -1.41}}, "mean_anion_shifts_from_fluorite_A": {"tetragonal_along_a": 0.344, "polar_along_c": 0.174, "antipolar_along_c": 0.314}, "rms_shift_from_the_pure_phase_A": 0.33}, "r²SCAN": {"a_b_c_A": [5.201, 4.984, 5.08]}, "PBEsol": {"a_b_c_A": [5.176, 4.969, 5.057]}, "LDA": {"a_b_c_A": [5.128, 4.931, 5.012]}, "gap_eV": {"r²SCAN+rVV10": 4.32, "r²SCAN": 4.33, "PBEsol": 3.83, "LDA": 3.83, "HSE06": 5.47}, "lowest_sites_found": [{"what": "anion vacancy", "bonded_sites": ["Al", "Hf", "Zr", "Zr"], "nearest_dopant_A": 2.1, "nearest_vacancy_A": 6.2}, {"what": "anion vacancy", "bonded_sites": ["Al", "Al", "Hf"], "nearest_dopant_A": 2.0, "nearest_vacancy_A": 3.1}, {"what": "anion vacancy", "bonded_sites": ["Al", "Al", "Hf", "Zr"], "nearest_dopant_A": 2.1, "nearest_vacancy_A": 3.1}]}, "monoclinic (P2₁/c)": {"search": "PET-MAD relaxed 259 starts, of which 212 kept this phase, and r²SCAN+rVV10 refined 16.", "r²SCAN+rVV10": {"a_b_c_A": [5.204, 5.036, 5.124], "angles_deg": [90.0, 90.0, 97.6], "volume_per_cation_site_A3": 33.27, "by_element": {"Al": {"coordination": 4.7, "bond_A": 1.855, "bader_charge_e": 2.59}, "Hf": {"coordination": 6.5, "bond_A": 2.114, "bader_charge_e": 2.72}, "Zr": {"coordination": 6.6, "bond_A": 2.137, "bader_charge_e": 2.68}, "O": {"coordination": 3.1, "bond_A": 2.061, "bader_charge_e": -1.4}}}, "PBEsol": {"a_b_c_A": [5.195, 5.038, 5.125], "angles_deg": [90.0, 90.0, 98.1]}, "LDA": {"a_b_c_A": [5.149, 4.993, 5.082], "angles_deg": [90.0, 90.0, 98.0]}, "gap_eV": {"r²SCAN+rVV10": 4.32, "PBEsol": 3.81, "LDA": 3.8, "HSE06": 5.45}, "last_filled_and_first_empty_levels'_shifts_from_the_polar_phase_eV": {"HSE06": [0.01, -0.01]}, "lowest_sites_found": [{"what": "anion vacancy", "bonded_sites": ["Al", "Hf", "Zr"], "nearest_dopant_A": 2.0, "nearest_vacancy_A": 6.1}, {"what": "anion vacancy", "bonded_sites": ["Al", "Al", "Hf"], "nearest_dopant_A": 2.0, "nearest_vacancy_A": 2.8}, {"what": "anion vacancy", "bonded_sites": ["Al", "Al", "Hf"], "nearest_dopant_A": 2.0, "nearest_vacancy_A": 2.8}]}, "antipolar orthorhombic (Pbca)": {"search": "PET-MAD relaxed 475 starts, of which 182 kept this phase, and r²SCAN+rVV10 refined 14.", "r²SCAN+rVV10": {"a_b_c_A": [5.147, 4.994, 5.016], "volume_per_cation_site_A3": 32.24, "by_element": {"Al": {"coordination": 4.9, "bond_A": 1.877, "bader_charge_e": 2.59}, "Hf": {"coordination": 6.4, "bond_A": 2.117, "bader_charge_e": 2.71}, "Zr": {"coordination": 6.5, "bond_A": 2.133, "bader_charge_e": 2.67}, "O": {"coordination": 3.1, "bond_A": 2.07, "bader_charge_e": -1.4}}}, "r²SCAN": {"a_b_c_A": [5.166, 5.006, 5.031]}, "PBEsol": {"a_b_c_A": [5.14, 4.992, 5.011]}, "LDA": {"a_b_c_A": [5.093, 4.952, 4.969]}, "gap_eV": {"r²SCAN+rVV10": 4.03, "r²SCAN": 4.08, "PBEsol": 3.58, "LDA": 3.53, "HSE06": 5.13}, "last_filled_and_first_empty_levels'_shifts_from_the_polar_phase_eV": {"HSE06": [-0.01, -0.35]}, "lowest_sites_found": [{"what": "anion vacancy", "bonded_sites": ["Al", "Al", "Hf", "Hf"], "nearest_dopant_A": 2.2, "nearest_vacancy_A": 5.1}, {"what": "anion vacancy", "bonded_sites": ["Al", "Zr", "Zr"], "nearest_dopant_A": 2.1, "nearest_vacancy_A": 5.1}, {"what": "anion vacancy", "bonded_sites": ["Al", "Hf", "Zr", "Zr"], "nearest_dopant_A": 2.2, "nearest_vacancy_A": 5.3}]}, "tetragonal (P4₂/nmc)": {"search": "PET-MAD relaxed 339 starts, of which 216 kept this phase, and r²SCAN+rVV10 refined 13.", "r²SCAN+rVV10": {"a_b_c_A": [5.143, 5.004, 5.029], "volume_per_cation_site_A3": 32.35, "by_element": {"Al": {"coordination": 4.7, "bond_A": 1.848, "bader_charge_e": 2.59}, "Hf": {"coordination": 6.5, "bond_A": 2.126, "bader_charge_e": 2.73}, "Zr": {"coordination": 6.4, "bond_A": 2.133, "bader_charge_e": 2.68}, "O": {"coordination": 3.0, "bond_A": 2.057, "bader_charge_e": -1.41}}, "rms_shift_from_the_pure_phase_A": 0.42, "share_of_Hf_and_Zr_with_eight_bonds_of_those_that_vacancies_allow": 0.49}, "r²SCAN": {"a_b_c_A": [5.162, 5.015, 5.04]}, "PBEsol": {"a_b_c_A": [5.136, 5.002, 5.026]}, "LDA": {"a_b_c_A": [5.085, 4.962, 4.986]}, "gap_eV": {"r²SCAN+rVV10": 4.26, "r²SCAN": 4.28, "PBEsol": 3.77, "LDA": 3.74, "HSE06": 5.39}, "last_filled_and_first_empty_levels'_shifts_from_the_polar_phase_eV": {"HSE06": [0.01, -0.07]}, "lowest_sites_found": [{"what": "anion vacancy", "bonded_sites": ["Al", "Hf", "Zr", "Zr"], "nearest_dopant_A": 2.0, "nearest_vacancy_A": 6.4}, {"what": "anion vacancy", "bonded_sites": ["Al", "Hf", "Hf", "Zr"], "nearest_dopant_A": 2.4, "nearest_vacancy_A": 5.0}, {"what": "anion vacancy", "bonded_sites": ["Al", "Al", "Hf", "Zr"], "nearest_dopant_A": 2.0, "nearest_vacancy_A": 5.0}]}, "non-polar orthorhombic (Pbcn)": {"search": "PET-MAD relaxed 523 starts, of which 47 kept this phase, and r²SCAN+rVV10 refined 3.", "not_found": "In r²SCAN+rVV10 it relaxed to a structure nearer to the polar phase. It ended 0.40 Å rms from the pure polar phase, with 8 atoms over 0.7 Å from its sites, and 47% of the way to the tetragonal phase. That end lies at -12.1 meV per formula unit from the polar phase."}}, "r²SCAN+rVV10_structure_of_the_polar_phase": {"cell_A": [[10.366, 0.0, 0.0], [0.0, 9.944, 0.0], [0.0, 0.0, 10.125]], "fractional_positions": {"Al": "0.0190 0.9776 0.0322; 0.2392 0.4785 0.2868; 0.5080 0.2924 0.3179; 0.5002 0.4882 0.5605; 0.4687 0.7700 0.7609; 0.7635 0.4994 0.2283", "Hf": "0.0203 0.9993 0.4939; 0.9657 0.2459 0.7233; 0.0073 0.5074 0.4919; 0.9834 0.7316 0.2435; 0.2644 0.2348 0.5129; 0.2700 0.7267 0.4829; 0.4705 0.2411 0.7573; 0.5212 0.5271 0.9636; 0.4728 0.7304 0.2306; 0.7234 0.0083 0.7418; 0.7741 0.2391 0.9847; 0.7589 0.2364 0.4705; 0.7677 0.7496 0.9947", "Zr": "0.9893 0.2328 0.2311; 0.0237 0.5070 0.9959; 0.9854 0.7473 0.7465; 0.2406 0.0111 0.2481; 0.2465 0.9904 0.7580; 0.2817 0.2772 0.0481; 0.2312 0.5146 0.7358; 0.2591 0.7428 0.9912; 0.5063 0.0242 0.0031; 0.5086 0.0007 0.4934; 0.7293 0.0065 0.2296; 0.7371 0.5145 0.7400; 0.7630 0.7469 0.5012", "O": "0.1337 0.1380 0.1056; 0.1148 0.1442 0.3756; 0.1307 0.1466 0.6444; 0.1216 0.3954 0.1718; 0.1867 0.4028 0.4388; 0.0592 0.4147 0.6681; 0.1933 0.4121 0.9223; 0.1233 0.6582 0.1090; 0.1125 0.6227 0.3599; 0.1269 0.6515 0.6113; 0.1173 0.6441 0.8642; 0.0640 0.9108 0.1908; 0.1873 0.9035 0.4273; 0.0707 0.9132 0.6749; 0.1618 0.9271 0.9336; 0.3804 0.1061 0.1324; 0.3623 0.1077 0.3878; 0.3840 0.0956 0.6358; 0.3399 0.1350 0.8828; 0.3695 0.3564 0.2221; 0.4519 0.3398 0.4782; 0.3094 0.3378 0.6869; 0.4438 0.3475 0.9465; 0.3925 0.6159 0.0866; 0.3559 0.6013 0.3396; 0.3717 0.5904 0.6000; 0.3729 0.6270 0.8462; 0.3188 0.8407 0.1658; 0.4368 0.8270 0.4097; 0.3232 0.8301 0.6652; 0.4099 0.8757 0.8954; 0.6456 0.1471 0.1099; 0.6047 0.1420 0.3616; 0.6291 0.1426 0.6129; 0.6090 0.1464 0.8657; 0.6588 0.3889 0.3308; 0.5535 0.4235 0.7166; 0.6942 0.4190 0.9268; 0.6344 0.6043 0.1370; 0.6381 0.5953 0.5571; 0.6144 0.6680 0.8445; 0.5679 0.8945 0.1551; 0.6775 0.9019 0.4090; 0.5700 0.8832 0.6625; 0.6791 0.9145 0.9213; 0.8937 0.0947 0.0974; 0.8625 0.1053 0.3503; 0.8761 0.1063 0.5953; 0.8602 0.1163 0.8440; 0.8426 0.3494 0.1519; 0.9246 0.3434 0.4088; 0.8063 0.3470 0.6464; 0.9453 0.3376 0.9052; 0.8857 0.5965 0.1205; 0.8421 0.6022 0.3618; 0.8837 0.6107 0.6198; 0.8662 0.6119 0.8701; 0.8156 0.8329 0.1736; 0.9357 0.8317 0.4274; 0.8186 0.8435 0.6741; 0.9310 0.8481 0.9373"}}, "notes_on_the_results": {"doubts": ["In r²SCAN, the monoclinic phase distorted past our own limits for counting it as that phase. It ended 0.36 Å rms from the pure monoclinic phase, with 4 atoms over 0.7 Å from its sites, and 19% of the way to the polar phase.", "The cell that is listed as tetragonal is so only on average. It has distorted with the cell's own period, and only 49% of the Hf and Zr that could have eight bonds keep them. An undistorted tetragonal phase would lie higher."]}, "run_times": ["one phase's search with PET-MAD, and its r²SCAN+rVV10 relaxations in our DFT code, 15 runs (93 atoms): 1,504 to 4,512 s each on 4 vCPUs (AMD EPYC).", "one phase's search with PET-MAD, and its r²SCAN+rVV10 relaxations in our DFT code, 5 runs (93 atoms): 3,013 to 7,118 s each on 8 vCPUs (AMD EPYC).", "tighter r²SCAN+rVV10 relaxations of the phases in our DFT code, 10 runs (93 atoms): 68 to 522 s each on 8 vCPUs (Intel Xeon).", "r²SCAN+rVV10 single points in our DFT code, with a search for lower electronic states and Bader charges (93 atoms): 573 s on 16 vCPUs (AMD EPYC).", "the phases, bands and saddle relaxed again in r²SCAN, in our DFT code, with steps from PET-MAD (93 atoms): 238 s on 8 vCPUs (AMD EPYC).", "tighter r²SCAN relaxations of the phases in our DFT code (93 atoms): 202 s on 8 vCPUs (Intel Xeon).", "r²SCAN single points in our DFT code, with a search for lower electronic states (93 atoms): 119 s on 16 vCPUs (AMD EPYC).", "the phases, bands and saddle relaxed again in PBEsol, in our DFT code, with steps from PET-MAD (93 atoms): 218 s on 8 vCPUs (AMD EPYC).", "tighter PBEsol relaxations of the phases in our DFT code (93 atoms): 195 s on 8 vCPUs (Intel Xeon).", "PBEsol single points in our DFT code, with a search for lower electronic states (93 atoms): 51 s on 16 vCPUs (AMD EPYC).", "the phases, bands and saddle relaxed again in LDA, in our DFT code, with steps from PET-MAD (93 atoms): 188 s on 8 vCPUs (AMD EPYC).", "tighter LDA relaxations of the phases in our DFT code (93 atoms): 317 s on 8 vCPUs (Intel Xeon).", "LDA single points in our DFT code, with a search for lower electronic states (93 atoms): 64 s on 16 vCPUs (Intel Xeon).", "HSE06 single points in our DFT code, with a search for lower electronic states (93 atoms): 38 s on one H200.", "r²SCAN+rVV10 single points in our DFT code, with a search for lower electronic states (93 atoms): 103 s on 8 vCPUs (AMD EPYC)."]}